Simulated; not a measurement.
{"material": "amorphous Hf₀.₉Si₀.₁O₂ on InAs", "family": "amorphous insulators on silicon, germanium and other cubic channels", "design": {"channel": "InAs", "host": "Hf", "guest": "Si", "share": 0.1, "nitrogen": 0}, "what": "one cell of amorphous Hf₀.₉Si₀.₁O₂", "formula": "Hf30O66Si3", "method": "Quenched from the melt with the learned potential PET-MAD, which also gave the vibrations, and relaxed with its cell in r²SCAN (our DFT code). The gap with vibrations is from one snapshot, so its difference from the gap at rest is noisy. A gap is at Γ. It passes over one filled level for every 20 anions, and up to as many empty ones that are spread over fewer than ten atoms. The optical permittivity is from r²SCAN in VASP.", "check_against_measurements": {"summary": "This method failed its check, against internal photoemission from one group on 12 channels and photoemission from seven groups on silicon. Between channels, a change in the insulator's conduction edge over the channel's valence edge was 0.68 eV off (root mean square), where 0.5 was allowed and predicting no change gives 0.70. A change of insulator was 0.69 eV off for electrons, against 0.64, and 0.87 for holes, against 0.92. Without silica, both were about twice as far off as predicting no change. Against internal photoemission, the conduction edges of insulators other than silica lay 0.5 eV too low on silicon, on average, and 0.5 eV too high on germanium. Barriers for holes were 0.7 eV too high on average, and Al₂O₃'s and HfO₂'s on silicon 0.9 to 2.3 eV too high. Nine of the alloy channels weren't compared, SiGe among them. The channel's gap, which the barrier for electrons subtracts, is unchecked, as are the density, the permittivity and the bonds.", "properties": {}}, "caveats": ["By our own rule, a cell is partly crystallised if its cations' strongest Bragg peak is over half a perfect crystal's. Glassy ones have 0.15 to 0.4 of it, and some lie between.", "The hybrid's gaps of these glasses can miss those of real films by about 2 eV either way. Silica's is 9.9 eV against a measured 8.9 (Afanas'ev and Stesmans, 2000)."], "quench_ps": 13.8, "partly_crystallised": false, "density_g_cm3": 8.348, "optical_permittivity_zz": 3.948, "gap_ev": {"r2scan": 4.609, "hse06": 5.704, "dielectric_dependent_pbe0": 6.496, "dielectric_dependent_pbe0_with_vibrations": 6.187}, "cations": {"Hf": {"anions_around": 6.267, "median_bond_angstrom": 2.102}, "Si": {"anions_around": 4.0, "median_bond_angstrom": 1.627}}, "largest_force_left_ev_angstrom": 0.03, "structure_from_learned_potential": {"lattice_angstrom": [[10.911, 0.0, 0.0], [0.0, 10.911, 0.0], [0.0, 0.0, 10.911]], "sites_fractional": [["O", 0.0044, 0.3709, 0.5989], ["Hf", 0.0369, 0.9282, 0.9665], ["O", 0.7978, 0.6134, 0.0636], ["O", 0.0497, 0.4332, 0.3706], ["Hf", 0.7557, 0.6799, 0.531], ["Si", 0.9271, 0.6488, 0.1295], ["O", 0.0655, 0.0856, 0.8486], ["Hf", 0.2224, 0.6878, 0.8307], ["O", 0.892, 0.8128, 0.4932], ["O", 0.9061, 0.7052, 0.2634], ["Hf", 0.0664, 0.2602, 0.4651], ["O", 0.1131, 0.7185, 0.5116], ["O", 0.2091, 0.548, 0.9572], ["O", 0.1362, 0.0395, 0.0817], ["O", 0.9831, 0.3692, 0.8333], ["Hf", 0.757, 0.1716, 0.5655], ["Hf", 0.1961, 0.0759, 0.7157], ["Hf", 0.0172, 0.8154, 0.3561], ["O", 0.8404, 0.2047, 0.7296], ["Hf", 0.2882, 0.1614, 0.0134], ["O", 0.1174, 0.2795, 0.0214], ["O", 0.3335, 0.067, 0.8636], ["O", 0.3353, 0.3419, 0.9464], ["Hf", 0.0853, 0.3757, 0.1931], ["O", 0.1563, 0.1344, 0.5527], ["O", 0.1805, 0.9344, 0.3901], ["O", 0.4607, 0.2278, 0.7229], ["O", 0.681, 0.3741, 0.821], ["O", 0.6226, 0.8065, 0.4508], ["O", 0.7203, 0.3554, 0.5745], ["O", 0.9966, 0.2141, 0.2594], ["O", 0.4847, 0.2677, 0.309], ["Hf", 0.7333, 0.4629, 0.9743], ["O", 0.9668, 0.7578, 0.03], ["O", 0.6357, 0.6576, 0.8914], ["O", 0.7179, 0.8603, 0.9724], ["O", 0.0557, 0.6647, 0.7601], ["O", 0.4888, 0.4963, 0.3057], ["O", 0.9146, 0.1538, 0.4808], ["Si", 0.2731, 0.6735, 0.3019], ["Hf", 0.5431, 0.79, 0.0052], ["Hf", 0.9243, 0.2056, 0.8981], ["Hf", 0.4888, 0.0252, 0.7508], ["O", 0.5946, 0.7231, 0.1653], ["O", 0.6105, 0.0305, 0.5945], ["O", 0.1488, 0.7312, 0.2545], ["Hf", 0.5032, 0.1109, 0.2171], ["O", 0.0057, 0.522, 0.1275], ["Hf", 0.3531, 0.3685, 0.6601], ["Hf", 0.1033, 0.524, 0.5343], ["O", 0.3351, 0.7243, 0.6809], ["O", 0.2058, 0.24, 0.3212], ["O", 0.2099, 0.4994, 0.7068], ["O", 0.4625, 0.3861, 0.5124], ["O", 0.6062, 0.618, 0.6164], ["O", 0.8767, 0.0539, 0.0], ["O", 0.6869, 0.5689, 0.3904], ["Hf", 0.9797, 0.793, 0.6608], ["Hf", 0.5241, 0.2988, 0.8836], ["O", 0.7931, 0.7525, 0.701], ["O", 0.4788, 0.195, 0.0422], ["O", 0.2204, 0.2624, 0.7521], ["Hf", 0.6156, 0.3927, 0.4108], ["O", 0.529, 0.9596, 0.0752], ["O", 0.723, 0.2456, 0.3768], ["O", 0.9325, 0.8746, 0.8229], ["O", 0.2675, 0.4206, 0.18], ["Hf", 0.8503, 0.4207, 0.6992], ["Si", 0.6165, 0.9565, 0.4572], ["O", 0.5112, 0.0006, 0.3658], ["O", 0.3656, 0.6499, 0.187], ["O", 0.5489, 0.4451, 0.0198], ["O", 0.3239, 0.087, 0.1851], ["O", 0.5153, 0.8565, 0.8118], ["Hf", 0.506, 0.6554, 0.7554], ["O", 0.7498, 0.0118, 0.424], ["Hf", 0.8396, 0.1167, 0.2977], ["O", 0.8377, 0.5462, 0.8375], ["Hf", 0.5375, 0.6738, 0.3212], ["O", 0.8186, 0.307, 0.0174], ["O", 0.9028, 0.5704, 0.5769], ["O", 0.3674, 0.7563, 0.3927], ["O", 0.3517, 0.9841, 0.6286], ["O", 0.2532, 0.5554, 0.3922], ["Hf", 0.3737, 0.5142, 0.0496], ["Hf", 0.3377, 0.3816, 0.3569], ["Hf", 0.8195, 0.7274, 0.8857], ["Hf", 0.6906, 0.036, 0.0076], ["O", 0.1846, 0.8439, 0.906], ["Hf", 0.2664, 0.8451, 0.5395], ["O", 0.4496, 0.4768, 0.7759], ["O", 0.1262, 0.9083, 0.6524], ["O", 0.6178, 0.1175, 0.8609], ["O", 0.4025, 0.673, 0.9387], ["O", 0.9723, 0.9768, 0.2736], ["Hf", 0.1586, 0.3944, 0.8646], ["O", 0.6964, 0.1017, 0.1804], ["Hf", 0.1499, 0.0669, 0.2624], ["O", 0.2289, 0.3695, 0.515]]}, "structure_after_r2scan": {"lattice_angstrom": [[10.934, 0.191, 0.037], [0.191, 10.868, 0.011], [0.037, 0.011, 10.876]], "sites_fractional": [["O", 0.0063, 0.3679, 0.6023], ["Hf", 0.034, 0.9304, 0.9703], ["O", 0.8057, 0.6118, 0.0615], ["O", 0.0488, 0.4332, 0.3739], ["Hf", 0.7595, 0.683, 0.5297], ["Si", 0.93, 0.6514, 0.1305], ["O", 0.0583, 0.0907, 0.8525], ["Hf", 0.2189, 0.6857, 0.8281], ["O", 0.8907, 0.8185, 0.4947], ["O", 0.9062, 0.7097, 0.2646], ["Hf", 0.0668, 0.2571, 0.468], ["O", 0.1112, 0.7206, 0.5169], ["O", 0.2062, 0.5485, 0.9562], ["O", 0.1417, 0.0377, 0.078], ["O", 0.9781, 0.3575, 0.8357], ["Hf", 0.7587, 0.1689, 0.5559], ["Hf", 0.1947, 0.0747, 0.7238], ["Hf", 0.0153, 0.8203, 0.3561], ["O", 0.839, 0.196, 0.7182], ["Hf", 0.292, 0.1629, 0.0128], ["O", 0.1309, 0.2833, 0.0288], ["O", 0.3364, 0.0641, 0.8632], ["O", 0.3382, 0.3435, 0.9422], ["Hf", 0.0911, 0.3756, 0.1963], ["O", 0.159, 0.1347, 0.56], ["O", 0.1754, 0.9374, 0.3912], ["O", 0.4615, 0.225, 0.7251], ["O", 0.6888, 0.3659, 0.824], ["O", 0.6254, 0.8089, 0.4478], ["O", 0.7199, 0.3544, 0.5737], ["O", 0.0004, 0.2143, 0.2546], ["O", 0.4886, 0.2688, 0.3107], ["Hf", 0.7297, 0.4678, 0.9743], ["O", 0.9681, 0.76, 0.0312], ["O", 0.637, 0.6517, 0.892], ["O", 0.7155, 0.8524, 0.9727], ["O", 0.0447, 0.6717, 0.7704], ["O", 0.4868, 0.5002, 0.3151], ["O", 0.9179, 0.149, 0.4717], ["Si", 0.2736, 0.6732, 0.3017], ["Hf", 0.54, 0.7855, 0.0042], ["Hf", 0.9038, 0.2009, 0.8915], ["Hf", 0.4904, 0.0232, 0.7476], ["O", 0.5944, 0.7144, 0.1625], ["O", 0.6131, 0.0298, 0.5913], ["O", 0.1489, 0.7354, 0.2555], ["Hf", 0.5024, 0.1123, 0.2185], ["O", 0.0152, 0.5264, 0.1302], ["Hf", 0.3517, 0.3682, 0.6641], ["Hf", 0.1004, 0.5241, 0.5327], ["O", 0.3347, 0.7222, 0.6798], ["O", 0.2061, 0.2411, 0.3239], ["O", 0.2042, 0.5019, 0.7106], ["O", 0.4624, 0.3832, 0.5168], ["O", 0.615, 0.6177, 0.6189], ["O", 0.8709, 0.0539, 0.0066], ["O", 0.6885, 0.5702, 0.3909], ["Hf", 0.9783, 0.8028, 0.663], ["Hf", 0.5281, 0.297, 0.8832], ["O", 0.7947, 0.7562, 0.7006], ["O", 0.4819, 0.1928, 0.0403], ["O", 0.2194, 0.2617, 0.7572], ["Hf", 0.6164, 0.397, 0.4141], ["O", 0.5261, 0.955, 0.0781], ["O", 0.7302, 0.2544, 0.3688], ["O", 0.9269, 0.8836, 0.8256], ["O", 0.2726, 0.4204, 0.1829], ["Hf", 0.849, 0.4185, 0.6961], ["Si", 0.6186, 0.9593, 0.4532], ["O", 0.5076, 0.0022, 0.367], ["O", 0.3645, 0.6491, 0.1848], ["O", 0.5472, 0.4439, 0.0184], ["O", 0.3243, 0.0915, 0.185], ["O", 0.5159, 0.8533, 0.8104], ["Hf", 0.5072, 0.6538, 0.7551], ["O", 0.7478, 0.0173, 0.4137], ["Hf", 0.8415, 0.1213, 0.2855], ["O", 0.8363, 0.5432, 0.8326], ["Hf", 0.5387, 0.6746, 0.3215], ["O", 0.8186, 0.312, 0.0242], ["O", 0.9043, 0.5684, 0.5745], ["O", 0.3653, 0.7545, 0.3929], ["O", 0.3527, 0.9807, 0.6298], ["O", 0.2502, 0.556, 0.3928], ["Hf", 0.3699, 0.5132, 0.0467], ["Hf", 0.339, 0.3803, 0.3613], ["Hf", 0.8258, 0.7256, 0.8832], ["Hf", 0.6854, 0.0273, 0.0095], ["O", 0.181, 0.8467, 0.8995], ["Hf", 0.2643, 0.8467, 0.5405], ["O", 0.4522, 0.4763, 0.7732], ["O", 0.125, 0.9124, 0.6544], ["O", 0.6223, 0.1117, 0.8595], ["O", 0.3997, 0.673, 0.9364], ["O", 0.9731, 0.9773, 0.2632], ["Hf", 0.151, 0.3926, 0.8683], ["O", 0.6915, 0.0998, 0.1797], ["Hf", 0.1502, 0.0684, 0.2581], ["O", 0.2297, 0.3681, 0.5185]]}, "run_times": ["r²SCAN and HSE06 on the channel's crystal in our DFT code (8 atoms): 52 s on 16 vCPUs (AMD EPYC).", "melt, quench and vibrations of the glass with PET-MAD, 6 runs (99 atoms): 1,576 to 2,757 s each on 4 vCPUs (AMD EPYC).", "r²SCAN relaxation of the glass in our DFT code, 6 runs (99 atoms): 158 to 299 s each on 16 vCPUs (AMD EPYC, Intel Xeon).", "levels of the glass in our DFT code, once with HSE06 and twice with dielectric-dependent PBE0, 6 runs (99 atoms): 419 to 753 s each on 16 vCPUs (AMD EPYC, Intel Xeon).", "melt and quench of the insulator on the channel with PET-MAD, 10 runs (250 atoms): 681 to 1,716 s each on 16 vCPUs (AMD EPYC, Intel Xeon).", "r²SCAN relaxation of the stack in our DFT code, 10 runs (250 atoms): 409 to 1,880 s each on 16 vCPUs (AMD EPYC, Intel Xeon)."]}